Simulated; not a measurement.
{"formula": "Ba6PtAu2S", "space_group": "R3", "property": "electric field gradients and quadrupole couplings", "method": {"name": "r²SCAN", "program": "dft", "known_error": "These runs use's own PAW data, which differ from the ground state's."}, "notes": ["The gradients are for atoms at rest. Vzz is the tensor's principal value of largest size. A coupling is the size of eQVzz/h, for the isotope's tabulated quadrupole moment Q (Stone, IAEA, INDC(NDS)-0833, 2021). A site's number counts its element's sites in the structure's order.", "Spin–orbit coupling is left out, which can move the gradients at and beside Pt and Au. In our tests it moved some heavy elements' by next to nothing, and Bi's in Bi₂Se₃ by over half."], "caution": "Some of these results are doubtful; see the notes after them.", "values": {"sites": {"Ba1": {"Vzz_1e21_V_per_m2": -11.0, "asymmetry": 0.57, "isotope": "137Ba", "quadrupole_coupling_size_MHz": 62.9, "highest_NQR_line_MHz": 33.1}, "Ba2": {"Vzz_1e21_V_per_m2": -7.97, "asymmetry": 0.83, "isotope": "137Ba", "quadrupole_coupling_size_MHz": 45.5, "highest_NQR_line_MHz": 25.2}, "Pt": {"Vzz_1e21_V_per_m2": null}, "Au1": {"Vzz_1e21_V_per_m2": -6.86, "asymmetry": 0.0, "Vzz_axis": "along c", "isotope": "197Au", "quadrupole_coupling_size_MHz": 90.7, "highest_NQR_line_MHz": 45.4}, "Au2": {"Vzz_1e21_V_per_m2": -0.83, "asymmetry": 0.0, "Vzz_axis": "along c", "isotope": "197Au", "quadrupole_coupling_size_MHz": 11.0, "highest_NQR_line_MHz": 5.5}, "S": {"Vzz_1e21_V_per_m2": -0.34, "asymmetry": 0.0, "isotope": "33S", "quadrupole_coupling_size_MHz": 0.567, "highest_NQR_line_MHz": 0.283}}}, "structure": {"cell": {"a": 8.015, "c": 22.561}, "sites": [["Ba", "9b", 0.011, 0.3658, 0], ["Ba", "9b", 0.01, 0.6451, 0.5021], ["Pt", "3a", 0, 0, 0.2458], ["Au", "3a", 0, 0, 0.4301], ["Au", "3a", 0, 0, 0.9323], ["S", "3a", 0, 0, 0.745]], "relaxed_in": "r²SCAN", "starting_structure": "a calculated one from the Alexandria database"}, "ground_state": {"method": "r²SCAN", "program": "dft", "energy_above_hull_meV_per_atom": 71, "magnetic_order": "none"}, "notes_on_the_results": {"notes": ["In 10²¹ V/m², Vzz comes out as −0.15 (asymmetry 0.00) at Pt. That isn't given as a value, since it's what is left of large parts that cancel, on which our codes have disagreed.", "By Löwdin's projections in the DFT code, Au1's d orbitals hold 9.71 electrons, and dxy + dx²−y² − (dxz + dyz)/2 − dz² is 0.00, with z along the axis of Vzz; Au2's d orbitals hold 9.71 electrons, and dxy + dx²−y² − (dxz + dyz)/2 − dz² is −0.01, with z along the axis of Vzz. These counts move charge from anions to cations, so they compare only between sites with like neighbours, and to about 0.03 electron. A positive imbalance makes Vzz more positive, but uneven p orbitals, which aren't counted, often outweigh it.", "The gradient at Au1 and Au2 is less sure than the known error says. Those of linear gold(I) were 11 to 38% too small, and those of square-planar gold(III) up to 1.9 mm/s off, most of all where the measured one is near zero.", "At Ba1, Ba2 and S, a coarser mesh of k-points may change the gradient by up to a quarter, or by 0.04 × 10²¹ V/m² where it is small.", "Where the asymmetry is near 1, Vzz's sign and axis say little."]}, "run_times": {"this_property": ["r²SCAN single point with electric field gradients (10 atoms, 10×10×10 k-mesh): 88 s on 16 vCPUs (Intel Xeon).", "r²SCAN single point with electric field gradients on a coarser k-mesh as a check (10 atoms, 448 k-points): 2.1 min on 4 vCPUs (Intel Xeon).", "r²SCAN single point (10 atoms, 6×6×6 k-mesh): 39 s on 16 vCPUs (Intel Xeon).", "Together these used 42 vCPU-minutes."]}}